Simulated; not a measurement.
{"formula": "TaN", "space_group": "Fm-3m", "property": "surface energy and work function", "of": {"face": "(3 3 1)", "termination": "half a plane of Ta, with N at 0.50 Å beneath it as cut"}, "method": {"name": "r²SCAN on a slab", "program": "dft", "known_error": "In our r²SCAN tests, work functions were 0.2 eV too low on average and up to 0.7 (37 faces of 16 crystals), and five elements' mean surface energies within 21% of measurement; compounds' are untested."}, "notes": ["The surface stress is rough: in our test on one face of a metal, it went from 0.8 to 1.9 N/m with the mesh and the thickness.", "The cut leaves half of one plane on each side, and a face that ends in a whole plane can have very different values.", "The cut breaks 47.5 Ta–Ta (3.11 Å) and 33.2 Ta–N (2.20 Å) bonds per nm², for the two new faces together.", "The slab is bare and stoichiometric. A learned potential (PET-OMat) chose its cut and starting positions, from which r²SCAN relaxed it, with its middle held. A reconstruction may have been missed, and no other thickness was tried.", "The values leave out spin–orbit coupling."], "caution": "Some of these results are doubtful; see the notes after them.", "structure": {"cell": {"a": 4.396}, "sites": [["Ta", "4a", 0, 0, 0], ["N", "4b", 0.5, 0.5, 0.5]], "relaxed_in": "r²SCAN", "starting_structure": "a calculated one from the Materials Project", "slab": {"atoms": 60, "thickness_A": 15.1, "surface_cell": {"a": 6.22, "b": 6.95, "gamma": 77.1}}}, "values": {"surface_energy_J_per_m2": null, "work_function_eV": 4.01, "tensile_surface_stress_averaged_over_directions_N_per_m": 1.0, "outer_atoms_move_out_from_slab_middle_A": {"Ta": -0.33}}, "measured": ["Measured on TaN (phase not stated): work function 4.3 eV (film, approximate, gate metal)."], "ground_state": {"method": "r²SCAN", "program": "dft", "energy_above_hull_meV_per_atom": 397, "magnetic_order": "none"}, "notes_on_the_results": {"notes": ["Relaxed in a learned potential, the crystal would itself distort in this face's cell. That may have lowered the surface energy by up to 0.53 J/m², so it isn't given as a value. The slab's free planes may have distorted too, so its other values are less sure.", "Another cut of this face gives 1.79 J/m², as the mean of its two sides.", "The remaining notes are on the crystal's structure and ground state.", "The crystal lies 397 meV per atom above another structure of this formula, a measured one (COD 2106407) in space group P-62m."]}, "run_times": {"this_property": ["The learned potential PET-OMat, first guess at the structure, which DFT may not use (2 atoms): 10 s on 4 vCPUs (AMD EPYC).", "The learned potential PET-OMat, screening and relaxations of candidate slabs, 2 runs (at most 112 atoms): 46 s (1 face) and 47 s (7 faces) on 16 vCPUs.", "r²SCAN relaxation in a fixed cell, 2 runs (cell with vacuum): 8.0 min (30 atoms, 72 k-points, 14 steps) and 12 min (60 atoms, 36 k-points, 13 steps) on 16 vCPUs (AMD EPYC).", "r²SCAN single point, 4 runs: from 13 s (2 atoms, 9,360 k-points) to 88 s (60 atoms, 72 k-points, cell with vacuum) on 16 vCPUs (AMD EPYC), summing to 2.9 min.", "Together these used 6.7 vCPU-hours.", "These runs were for 2 cuts of its faces together."]}}